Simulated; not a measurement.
{"formula": "Ti3Cu4Ga2", "space_group": "C2/m", "property": "magnetic moments under pressure", "method": {"name": "r²SCAN, from cells of slightly less and more volume with the shape and atoms relaxed, at 0 K", "program": "dft", "known_error": "In our tests of r²SCAN on three strongly magnetic metals, the net moment's fall with pressure was within 12% of the measured one in two of them, but three times too small in YFe₂, and in 29 crystals whose d ln m/d ln V was 1 or more, another meta-GGA found no magnetic order in half, and typically differed by a factor of two in the rest."}, "notes": ["The remaining notes are on the crystal's structure and ground state.", "r²SCAN can give a metal moments that are too large, or that the real one lacks, and can choose the wrong order."], "structure": {"cell": {"a": 9.095, "b": 4.205, "c": 7.788, "beta": 122.95}, "sites": [["Ti", "2a", 0, 0, 0], ["Ti", "4i", 0.3304, 0, 0.3259], ["Cu", "4i", 0.055, 0, 0.3899], ["Cu", "4i", 0.2773, 0, 0.9441], ["Ga", "4i", 0.3902, 0, 0.722]], "relaxed_in": "r²SCAN", "starting_structure": "a calculated one from the Alexandria database"}, "values": {"log_moment_slope_with_log_volume": 2.29, "hydrostatic_bulk_modulus_GPa": 133}, "ground_state": {"method": "r²SCAN", "program": "dft", "energy_above_hull_meV_per_atom": 32, "magnetic_order": "antiferromagnetic"}, "notes_on_the_results": {"notes": ["With 2% less and more volume (steps of 0.02 in ln V), and the shape and atoms relaxed, in the same magnetic order, the pressure changes by +2.78 and −2.54 GPa, which is a bulk modulus of 133 GPa. Each 1% of volume changes a by 0.34%, b by 0.24% and c by 0.29%, and the angles too.", "The integral of the spin density's size, which is 0.18 μB per atom, changes by −4.50% when squeezed and by +4.67% when stretched, so d ln m/d ln V is 2.29.", "The remaining notes are on the crystal's structure and ground state.", "Against the structure on which the magnetic orders were first compared, the lowest one's relaxation shifts atoms by up to 0.05 Å."]}, "run_times": {"this_property": ["r²SCAN relaxation in a fixed cell, 7 runs (9 atoms, 768 k-points, spin-polarised): from 32 s (2 steps) to 3.0 min (4 steps) on 16 vCPUs, summing to 12 min."]}}